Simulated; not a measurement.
{"material": "amorphous SiO₂/largely crystalline HfO₂ with an oxide layer of 75% B and 25% Sm", "family": "dipole layers between amorphous silica and largely crystalline hafnia", "design": {"dopant": "Sm", "codopant": "B", "share": 75}, "added_cations_1e14_per_cm2": {"B": 5.44, "Sm": 1.81}, "method": "Learned potentials made this structure. NEP89 quenched the two films, and PET-MAD relaxed them, and then, with every mass set to 25 u, melted the middle of the stack at 5000 K, held it at 3200 K for 4.5 ps, cooled it to 1400 K in 9 ps and then to 100 K, and relaxed it. r²SCAN in our DFT code at 500 eV (PAW, Γ point, dipole correction) then relaxed it for up to 12 steps, towards 0.12 eV/Å. Atoms tagged 0 stayed where the potentials put them, and those tagged 2 moved as one body. The undoped stacks' and crystalline oxides' values were calculated beforehand in our DFT code, with the same PAW files. A threshold shift is the vacuum step of a blank, which is the same stack with a layer of HfO₂, less this stack's. The learned potential is poor for open 4f shells, so it melted Y in place of Sm, and only the DFT relaxation tells the two apart. There Sm is trivalent, with its 4f electrons held in the core, so their levels are left out of the gap.", "check_against_measurements": "This method missed its check: for six elements, differences between mean shifts were 0.32 V off, where 0.25 was allowed and predicting no change gives 0.44. That supports a large change's direction, and not its size. The other quantities are unchecked. No measured shift was compared for B. No measured shift was compared for Sm.", "limits": "There is no silicon channel, gate metal or fixed charge, and the layer was put at the interface by hand. The potentials have no explicit long-range electrostatics. PET-MAD's energies favour large dipoles more than r²SCAN's do, so it probably exaggerates differences between layers. The slab's free faces can set its gap. The melt's height is fixed by an assumed volume for each oxide, which the added thickness mostly repeats.", "note": "This is one small glass. Its step scatters from glass to glass by 0.6 to 1.2 V, depending on the layer, so only the mean of many is a prediction. A state's shares are as our DFT code divides it among the atoms, and another division would give other shares.", "caution": "Some of these results are doubtful; see the notes after them.", "zero_of_the_shifts": "The blank only adds HfO₂ to HfO₂, which should shift nothing, yet its vacuum step lies 0.26 ± 0.05 V from that of the stack with no layer, for an unknown cause. So the zero of these shifts is unsure by about that much, and those from the blank were mostly more negative than the measured ones. This layer's mean shift is negative from the blank and positive from the stack with no layer, so the calculation doesn't show which way it moves a threshold.", "threshold_shift_of_all_cells_V": {"mean": -0.208, "standard_error": 0.078, "cells": 127, "mean_from_the_stack_with_no_layer": 0.052}, "r2SCAN": {"vacuum_step_hafnia_less_silica_eV": -1.051, "slab_gap_eV": 3.908, "highest_filled_state_shares": {"Si": 0.0, "O": 0.92, "Hf": 0.02, "B": 0.03, "Sm": 0.03}, "lowest_empty_state_shares": {"Si": 0.0, "O": 0.4, "Hf": 0.6, "B": 0.0, "Sm": 0.0}, "threshold_shift_V": -0.422, "largest_force_left_eV_per_angstrom": 0.106, "dopants": {"B": {"effective_coordination_number": 2.94, "oxygen_bond_angstrom": 1.374, "share_of_its_oxygens_on_Si": 0.06, "share_of_its_oxygens_on_Hf": 0.83}, "Sm": {"effective_coordination_number": 6.09, "oxygen_bond_angstrom": 2.346, "share_of_its_oxygens_on_Si": 0.08, "share_of_its_oxygens_on_Hf": 0.77}}, "Si_O_Si_bridges": 45, "oxygens_on_one_Si": 6, "O_O_bonds": 0}, "structure_from_the_learned_potentials": {"cell_angstrom": [10.5, 10.5, 29.0], "elements": "Si Si O O O O O Si O O Si O O O Si O O O Si O O Si Si O O O O Si O O O O Si O Si O Si O Si O O O O O Si O Si Si Si O O Si Si O O O O O O Si O O O O O Si O Si Si O Si O O O O Hf O Hf Hf Hf O O O O O O Hf Hf Hf O O O Hf Hf Hf O O O O O Hf O O O O Hf Hf O O Hf O Hf O O O Hf Hf O O O Hf Hf O O Hf O Hf Hf O Hf O Hf O O O O O O O O O O O O B O O B O B O Sm Sm B O B O O O O O B O O", "tags": "00011101010000001100100100011011000111101101111110000000010110110001011022212212211211211212211211212222111122221212121212111122212211111111222211111111111111111111", "positions_angstrom": [[7.484, 8.54, 6.273], [7.099, 0.85, 6.262], [1.597, 6.34, 5.931], [5.398, 10.332, 11.806], [5.463, 4.353, 12.203], [8.202, 10.376, 11.684], [4.735, 9.194, 8.94], [1.854, 9.246, 11.689], [6.748, 2.186, 5.396], [9.967, 1.804, 11.29], [2.865, 2.581, 6.398], [6.34, 3.605, 7.506], [8.898, 7.745, 6.32], [1.711, 3.65, 5.962], [1.023, 4.974, 6.573], [5.766, 0.5, 7.162], [3.878, 6.155, 11.197], [0.122, 4.319, 15.14], [5.43, 6.338, 6.037], [4.28, 2.982, 5.758], [6.721, 2.05, 11.759], [6.027, 9.98, 8.412], [9.657, 0.68, 8.092], [1.642, 4.207, 18.241], [5.428, 6.012, 7.652], [2.886, 7.628, 7.888], [1.308, 4.886, 8.175], [4.895, 4.928, 10.808], [1.364, 6.355, 10.436], [9.919, 5.189, 6.381], [6.682, 0.341, 9.618], [6.142, 8.778, 17.779], [6.574, 5.019, 8.289], [10.076, 2.051, 8.886], [5.82, 3.424, 5.965], [1.664, 2.84, 10.288], [6.77, 0.502, 11.228], [4.286, 2.024, 12.741], [2.345, 6.392, 11.73], [6.456, 7.503, 5.607], [3.73, 1.248, 10.274], [10.106, 4.455, 10.033], [7.07, 8.876, 7.822], [2.034, 7.838, 12.481], [5.683, 2.857, 12.732], [6.233, 5.122, 9.874], [0.262, 3.005, 16.096], [4.026, 0.729, 11.8], [9.657, 0.194, 11.009], [3.097, 2.569, 7.998], [2.08, 8.963, 5.802], [1.762, 10.338, 6.632], [2.645, 7.499, 6.283], [8.332, 1.097, 7.282], [2.472, 10.2, 8.076], [7.482, 9.965, 5.462], [10.321, 6.966, 8.332], [2.454, 8.872, 10.239], [4.007, 6.961, 5.594], [0.471, 5.698, 9.295], [2.775, 10.391, 12.36], [2.395, 1.121, 5.878], [9.554, 10.232, 9.422], [4.03, 3.84, 10.015], [0.201, 0.15, 6.962], [9.241, 6.435, 7.21], [7.943, 5.784, 7.902], [0.056, 2.862, 10.163], [3.154, 8.936, 8.81], [0.319, 9.766, 11.669], [3.105, 2.603, 9.606], [5.884, 4.93, 5.309], [5.61, 4.184, 21.674], [5.612, 7.685, 21.668], [8.137, 0.691, 21.868], [7.982, 9.478, 18.383], [8.134, 7.689, 21.865], [4.353, 0.684, 23.252], [5.316, 7.718, 19.408], [9.603, 4.187, 23.263], [2.883, 7.681, 21.858], [9.38, 2.47, 19.768], [4.166, 2.391, 19.778], [0.363, 0.697, 21.67], [1.802, 5.404, 12.879], [1.386, 6.013, 20.017], [4.355, 4.182, 23.257], [5.312, 0.771, 19.599], [0.032, 10.473, 16.459], [5.643, 2.436, 23.631], [8.533, 7.494, 18.72], [0.359, 4.185, 21.68], [9.603, 7.688, 23.252], [2.729, 2.424, 18.105], [7.954, 2.479, 18.167], [3.204, 2.43, 23.686], [9.653, 9.458, 19.715], [6.725, 2.377, 19.968], [0.395, 9.439, 23.614], [6.674, 0.726, 18.015], [1.772, 9.435, 22.147], [0.361, 7.683, 21.67], [2.887, 0.688, 21.861], [3.204, 9.432, 23.672], [9.331, 5.658, 19.694], [0.031, 0.813, 19.592], [5.353, 4.088, 19.461], [7.341, 2.704, 16.189], [8.454, 5.943, 23.685], [9.607, 0.689, 23.255], [5.614, 0.695, 21.672], [1.768, 2.435, 22.16], [3.346, 8.044, 18.605], [5.643, 9.436, 23.619], [5.212, 6.327, 14.884], [7.019, 5.937, 22.157], [0.206, 4.092, 19.534], [8.135, 4.188, 21.877], [4.161, 9.537, 20.05], [3.205, 5.938, 23.683], [0.067, 7.575, 19.572], [7.022, 9.439, 22.155], [1.48, 2.366, 19.961], [6.92, 4.236, 18.176], [5.228, 10.137, 16.572], [5.017, 6.593, 17.181], [4.352, 7.682, 23.247], [1.767, 5.932, 22.159], [8.456, 9.438, 23.683], [0.834, 5.989, 14.514], [0.394, 5.939, 23.631], [7.019, 2.439, 22.162], [1.732, 9.24, 19.964], [6.234, 3.068, 14.247], [4.435, 5.884, 19.7], [1.391, 9.101, 15.94], [6.95, 6.191, 19.939], [8.002, 6.709, 16.054], [6.782, 9.44, 20.064], [9.148, 0.624, 17.906], [8.456, 2.437, 23.691], [5.643, 5.936, 23.624], [0.395, 2.434, 23.634], [2.884, 4.184, 21.874], [3.004, 8.994, 19.508], [2.025, 6.756, 15.932], [4.552, 8.516, 15.704], [6.56, 2.131, 15.249], [6.043, 0.876, 15.248], [8.19, 6.371, 19.407], [4.043, 0.694, 17.772], [2.952, 5.89, 18.018], [6.543, 5.127, 16.075], [4.899, 7.182, 15.867], [1.836, 2.646, 16.303], [8.93, 7.62, 15.763], [4.164, 3.908, 17.78], [8.992, 8.93, 16.418], [1.19, 0.681, 17.961], [9.925, 7.331, 14.82], [9.83, 3.337, 17.457], [1.415, 7.893, 16.52], [10.188, 1.601, 15.438], [0.823, 7.602, 17.735]]}, "structure_after_r2SCAN": {"cell_angstrom": [10.5, 10.5, 29.0], "elements": "Si Si O O O O O Si O O Si O O O Si O O O Si O O Si Si O O O O Si O O O O Si O Si O Si O Si O O O O O Si O Si Si Si O O Si Si O O O O O O Si O O O O O Si O Si Si O Si O O O O Hf O Hf Hf Hf O O O O O O Hf Hf Hf O O O Hf Hf Hf O O O O O Hf O O O O Hf Hf O O Hf O Hf O O O Hf Hf O O O Hf Hf O O Hf O Hf Hf O Hf O Hf O O O O O O O O O O O O B O O B O B O Sm Sm B O B O O O O O B O O", "tags": "00011101010000001100100100011011000111101101111110000000010110110001011022212212211211211212211211212222111122221212121212111122212211111111222211111111111111111111", "positions_angstrom": [[7.484, 8.54, 6.273], [7.099, 0.85, 6.262], [1.597, 6.34, 5.931], [5.44, 10.301, 11.797], [5.5, 4.306, 12.218], [8.241, 10.352, 11.675], [4.735, 9.194, 8.94], [1.901, 9.219, 11.709], [6.748, 2.186, 5.396], [10.011, 1.777, 11.29], [2.865, 2.581, 6.398], [6.34, 3.605, 7.506], [8.898, 7.745, 6.32], [1.711, 3.65, 5.962], [1.023, 4.974, 6.573], [5.766, 0.5, 7.162], [4.019, 6.207, 11.096], [0.622, 4.113, 15.044], [5.43, 6.338, 6.037], [4.28, 2.982, 5.758], [6.759, 2.029, 11.689], [6.027, 9.98, 8.412], [9.657, 0.68, 8.092], [2.163, 3.877, 18.173], [5.428, 6.012, 7.652], [2.886, 7.628, 7.888], [1.308, 4.886, 8.175], [4.963, 4.899, 10.813], [1.44, 6.373, 10.371], [9.919, 5.189, 6.381], [6.713, 0.322, 9.605], [6.678, 8.564, 17.66], [6.574, 5.019, 8.289], [10.076, 2.051, 8.886], [5.82, 3.424, 5.965], [1.686, 2.818, 10.271], [6.809, 0.467, 11.213], [4.385, 1.972, 12.803], [2.477, 6.383, 11.616], [6.456, 7.503, 5.607], [3.767, 1.258, 10.308], [10.146, 4.455, 10.062], [7.07, 8.876, 7.822], [2.119, 7.777, 12.448], [5.779, 2.812, 12.739], [6.294, 5.075, 9.878], [0.806, 2.78, 15.968], [4.077, 0.711, 11.825], [9.701, 0.17, 11.012], [3.097, 2.569, 7.998], [2.08, 8.963, 5.802], [1.762, 10.338, 6.632], [2.645, 7.499, 6.283], [8.332, 1.097, 7.282], [2.472, 10.2, 8.076], [7.482, 9.965, 5.462], [10.321, 6.966, 8.332], [2.48, 8.877, 10.245], [4.007, 6.961, 5.594], [0.484, 5.699, 9.294], [2.826, 10.362, 12.383], [2.395, 1.121, 5.878], [9.591, 10.224, 9.42], [4.053, 3.842, 10.024], [0.201, 0.15, 6.962], [9.241, 6.435, 7.21], [7.943, 5.784, 7.902], [0.081, 2.849, 10.165], [3.154, 8.936, 8.81], [0.364, 9.737, 11.678], [3.136, 2.597, 9.611], [5.884, 4.93, 5.309], [6.155, 3.913, 21.55], [6.158, 7.413, 21.543], [8.683, 0.42, 21.744], [8.527, 9.216, 18.255], [8.68, 7.418, 21.741], [4.899, 0.413, 23.127], [5.852, 7.45, 19.251], [10.149, 3.916, 23.139], [3.429, 7.41, 21.734], [9.914, 2.196, 19.632], [4.703, 2.114, 19.653], [0.908, 0.426, 21.546], [2.066, 5.265, 12.687], [1.92, 5.758, 19.883], [4.9, 3.911, 23.132], [5.867, 0.499, 19.476], [0.538, 10.266, 16.313], [6.189, 2.165, 23.507], [9.088, 7.235, 18.572], [0.904, 3.913, 21.556], [10.149, 7.416, 23.128], [3.258, 2.132, 17.99], [8.489, 2.215, 18.01], [3.749, 2.159, 23.562], [10.19, 9.194, 19.602], [7.271, 2.095, 19.832], [0.94, 9.168, 23.49], [7.215, 0.48, 17.847], [2.317, 9.164, 22.023], [0.907, 7.412, 21.545], [3.433, 0.416, 21.736], [3.75, 9.161, 23.548], [9.869, 5.394, 19.559], [0.582, 0.539, 19.469], [5.885, 3.814, 19.336], [7.857, 2.446, 15.998], [8.999, 5.671, 23.56], [10.152, 0.417, 23.13], [6.16, 0.423, 21.548], [2.313, 2.163, 22.036], [3.878, 7.8, 18.502], [6.188, 9.164, 23.494], [5.531, 6.081, 14.828], [7.565, 5.666, 22.032], [0.716, 3.812, 19.439], [8.68, 3.916, 21.753], [4.701, 9.292, 19.938], [3.75, 5.666, 23.558], [0.608, 7.315, 19.452], [7.568, 9.168, 22.031], [2.021, 2.068, 19.859], [7.468, 3.967, 18.067], [5.774, 9.925, 16.439], [5.584, 6.402, 17.127], [4.898, 7.411, 23.122], [2.312, 5.66, 22.035], [9.002, 9.167, 23.559], [1.236, 5.808, 14.394], [0.939, 5.668, 23.506], [7.565, 2.167, 22.038], [2.269, 9.007, 19.842], [6.495, 2.942, 14.202], [4.984, 5.608, 19.586], [1.878, 8.887, 15.795], [7.499, 5.95, 19.798], [8.421, 6.557, 15.899], [7.33, 9.186, 19.935], [9.694, 0.366, 17.789], [9.001, 2.166, 23.566], [6.188, 5.665, 23.499], [0.941, 2.163, 23.509], [3.429, 3.912, 21.75], [3.546, 8.756, 19.394], [2.481, 6.548, 15.76], [5.038, 8.304, 15.644], [6.983, 1.936, 15.102], [6.496, 0.677, 15.049], [8.736, 6.118, 19.266], [4.576, 0.418, 17.654], [3.438, 5.628, 17.856], [7.014, 4.854, 15.924], [5.363, 6.97, 15.813], [2.387, 2.447, 16.168], [9.367, 7.447, 15.621], [4.726, 3.62, 17.64], [9.473, 8.733, 16.28], [1.725, 0.448, 17.808], [10.352, 7.145, 14.678], [10.356, 3.078, 17.318], [1.908, 7.68, 16.379], [10.737, 1.386, 15.284], [1.351, 7.39, 17.609]]}, "notes_on_the_results": {"known_limit": "Where our DFT code holds a lanthanide's 4f shell in the core, it uses pslibrary's PAW files with an added f projector. That projector was set by agreement with VASP, so a repeat in VASP isn't wholly independent. "}, "run_times": ["melt and quench of 2 cells with the learned potential PET-MAD, 64 runs (164 atoms): 2,184 to 7,458 s each on 4 vCPUs (AMD EPYC, Intel Xeon).", "r²SCAN relaxation in our DFT code, 128 runs (164 atoms): 127 to 865 s each on 16 vCPUs (AMD EPYC, Intel Xeon).", "HSE06 single point in our DFT code, 4 runs (164 atoms): 640 to 742 s each on 16 vCPUs (AMD EPYC, Intel Xeon)."]}